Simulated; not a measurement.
{"material": "Co(0001) on MgF₂(101) (rutile structure)", "family": "metal films on oxides and halides", "design": {"metal": "Co(0001)", "substrate": "MgF2(101)"}, "interface": "Co(0001) on MgF₂(101) (rutile structure)", "metal_structure": "hcp", "model": "A clean film on a clean face, at 0 K. It is strained to a common cell with at least six of its atoms to a layer, and never to a smaller one or a multiple of that, even where the two lattices match, so it usually meets the face at many different sites. The work of adhesion is the work to part them, or twice the metal's surface energy if that is less. The contact angle follows from it by the Young–Dupré equation.", "method": "r²SCAN+rVV10 with PAW at 450 eV, in the DFT code. The learned potential PET-MAD searched for the face's reconstruction and the film's placing, and DFT relaxed the lowest that it found, with the ceramic's lower half held and the film's outer layers rigid. There is no dipole correction. Each material's crystal and surface energy, and an insulator's band edges, were calculated once beforehand, and aren't among this design's timed runs.", "check_against_measurements": {"summary": "The work of adhesion was compared with published wetting, mostly read at second hand (Harding 1970, Ogino 1973, Li 1992, Gladkikh 2015, and others). Nearly all is of liquid drops, whose works were divided by 0.78, the median ratio of the liquids' measured tensions to the calculated surface energies. On 46 pairs, changes were 0.73 J/m² off, against 0.84 for predicting none, but changes of substrate alone were no better than predicting none, and Fe, Co and Ni on silica came out about 1 J/m² too low. So the least change is supported only for a change of metal. A single contact angle, fitted to all pairs, does better, at 0.60. Pairs that reacted in the laboratory were left out, though some are allowed here, such as Ti on MgO. The angle was not scored, and the height and the barrier are unchecked. Three pairs that were found later, on Y₂O₃ and BaTiO₃, were missed by 0.4 to 0.6 J/m², and leave those figures nearly as they are. Only 16 of the listed crystals were compared, so the rest are unchecked, as are films of Sb, Bi and compounds.", "properties": {"work of adhesion": {"bar": "missed, with an error in a change of 0.73 J/m² where at most 0.45 was allowed, and 73% of signs right where 80% were needed", "least_change_taken_as_resolved": "0.8 J/m²"}}, "failed": {"a work of adhesion's change between two substrates": "an error in a change of 0.68 J/m², against a bar of 0.45 and 0.60 for predicting no change"}}, "warnings": ["The pair was screened for reactions by a potential with no spin, which can miss this metal's."], "work_of_adhesion_J_per_m2": 0.54, "work_to_part_J_per_m2": 0.54, "work_to_part_before_sides_relax_J_per_m2": 0.7, "work_to_part_by_PET_MAD_J_per_m2": 0.5, "given_back_as_sides_relax_J_per_m2": {"film": 0.07, "ceramic": 0.08}, "contact_angle_degrees": 142, "metal_surface_energy_J_per_m2": 2.55, "ceramic_surface_energy_mean_of_both_faces_J_per_m2": 1.01, "first_layer_above_highest_ceramic_atom_angstrom": 2.26, "first_layer_to_nearest_ceramic_atom": {"Co–F": {"least_angstrom": 2.19, "mean_angstrom": 2.77, "film_atoms": 15, "film_atoms_near_the_least": 5, "near_means_within_angstrom": 0.35}, "Co–Mg": {"least_angstrom": 3.08, "mean_angstrom": 3.31, "film_atoms": 15, "film_atoms_near_the_least": 11, "near_means_within_angstrom": 0.35}}, "in_the_top_angstrom_of_a_cell_of_the_bare_face": "2 F and 2 Mg", "area_angstrom2": 76.2, "film_principal_strains": [0.0075, -0.0415], "angle_as_laid_between_film_shortest_in_plane_bond_and_face_shortest_repeat_degrees": 8.5, "k_mesh": [4, 3, 1], "electron_barrier_with_HSE06_edges_eV": 3.49, "ceramic_HSE06_gap_on_its_mesh_eV": 9.54, "barrier_range_over_the_middle_atoms_eV": 0.16, "barrier_definition": "The bulk's HSE06 conduction edge, lined up on the electrostatic potential at the slab's middle atoms, less the slab's r²SCAN+rVV10 Fermi level. The range is the span of those atoms' line-ups. That span is between single sites of a thin, relaxed slab, and isn't the mean's error. In 173 test designs the innermost atoms alone moved the mean by at most about 0.25 eV.", "bulk_HSE06_and_r2SCAN_edges_seconds_on_16_CPUs": 7, "structure_relaxed_by_PET_MAD": {"cell_angstrom": [[-5.516, 4.604, 0.0], [-5.516, -9.209, 0.0], [0.0, 0.0, 28.04]], "elements": ["F", "F", "F", "F", "F", "F", "Mg", "Mg", "Mg", "Mg", "Mg", "Mg", "F", "F", "F", "F", "F", "F", "F", "F", "F", "F", "F", "F", "Mg", "Mg", "Mg", "Mg", "Mg", "Mg", "F", "F", "F", "F", "F", "F", "F", "F", "F", "F", "F", "F", "Mg", "Mg", "Mg", "Mg", "Mg", "Mg", "F", "F", "F", "F", "F", "F", "F", "F", "F", "F", "F", "F", "Mg", "Mg", "Mg", "Mg", "Mg", "Mg", "F", "F", "F", "F", "F", "F", "Co", "Co", "Co", "Co", "Co", "Co", "Co", "Co", "Co", "Co", "Co", "Co", "Co", "Co", "Co", "Co", "Co", "Co", "Co", "Co", "Co", "Co", "Co", "Co", "Co", "Co", "Co", "Co", "Co", "Co", "Co", "Co", "Co", "Co", "Co", "Co", "Co", "Co", "Co", "Co", "Co", "Co", "Co", "Co", "Co", "Co", "Co", "Co", "Co", "Co", "Co", "Co", "Co", "Co", "Co", "Co", "Co", "Co", "Co", "Co"], "positions_angstrom": [[-4.519, -5.987, 5.502], [-4.519, 3.222, 5.502], [-4.519, -1.383, 5.502], [-7.276, -0.919, 5.5], [-7.276, -5.523, 5.5], [-1.76, -0.919, 5.5], [-6.055, -2.17, 6.284], [-6.055, -6.774, 6.284], [-6.055, 2.434, 6.284], [-8.812, -4.739, 6.286], [-3.295, -0.135, 6.286], [-3.295, -4.739, 6.286], [-7.694, -3.202, 6.948], [-2.177, 1.402, 6.948], [-2.177, -3.202, 6.948], [-10.452, -3.704, 6.948], [-4.936, 0.9, 6.948], [-4.936, -3.704, 6.948], [-6.182, -1.396, 8.078], [-6.182, -6.0, 8.078], [-6.182, 3.208, 8.078], [-3.423, -5.511, 8.079], [-8.939, -5.511, 8.079], [-3.423, -0.907, 8.079], [-7.782, -2.331, 8.786], [-7.782, -6.935, 8.786], [-2.265, -2.331, 8.786], [-10.54, -4.577, 8.784], [-5.024, 0.027, 8.784], [-5.024, -4.577, 8.784], [-9.373, -3.21, 9.56], [-3.857, 1.394, 9.56], [-3.857, -3.21, 9.56], [-6.615, -3.696, 9.56], [-1.098, 0.908, 9.56], [-6.615, 0.908, 9.56], [-7.828, -1.422, 10.59], [-7.825, -6.035, 10.589], [-2.317, -1.425, 10.596], [-5.07, -5.475, 10.592], [-5.074, 3.718, 10.585], [-5.071, -0.873, 10.593], [-9.451, -2.3, 11.312], [-3.932, 2.296, 11.324], [-3.941, -2.295, 11.339], [-6.696, -4.6, 11.324], [-1.17, -0.001, 11.321], [-6.691, 0.005, 11.327], [-5.566, -3.162, 12.096], [-5.559, -7.764, 12.068], [-5.548, 1.42, 12.111], [-8.34, -3.753, 12.05], [-2.787, 0.868, 12.091], [-2.806, -3.735, 12.083], [-3.958, -6.064, 13.152], [-3.972, 3.157, 13.132], [-3.99, -1.43, 13.195], [-6.723, -0.836, 13.159], [-6.73, -5.443, 13.158], [-1.206, -0.861, 13.154], [-5.664, -2.318, 13.9], [-5.607, -6.898, 13.858], [-5.612, 2.303, 13.893], [-8.418, -4.59, 13.852], [-2.83, 0.015, 13.886], [-2.866, -4.604, 13.872], [-7.355, -3.109, 14.476], [-1.679, 1.499, 14.548], [-7.265, 1.466, 14.524], [-10.122, -3.864, 14.507], [-4.344, 0.968, 14.605], [-4.488, -3.774, 14.533], [-5.365, 2.56, 16.76], [-7.209, 4.002, 16.676], [-7.523, 1.576, 16.556], [-7.944, -0.914, 16.709], [-9.117, 5.551, 16.64], [-9.406, 3.127, 16.683], [-9.79, 0.657, 16.566], [-10.135, -1.774, 16.686], [-10.478, -4.259, 16.551], [-11.276, 4.551, 16.716], [-11.608, 2.214, 16.766], [-11.99, -0.318, 16.694], [-12.387, -2.741, 16.562], [-13.763, 1.271, 16.661], [-14.195, -1.186, 16.698], [-5.801, 3.865, 18.568], [-7.687, 5.357, 18.53], [-7.999, 2.874, 18.55], [-8.4, 0.46, 18.524], [-9.493, 6.881, 18.61], [-9.856, 4.42, 18.585], [-10.22, 1.961, 18.582], [-10.575, -0.476, 18.563], [-10.99, -2.945, 18.524], [-6.198, 1.358, 18.582], [-12.071, 3.517, 18.616], [-12.444, 1.027, 18.606], [-12.789, -1.425, 18.554], [-8.761, -2.038, 18.598], [-14.647, 0.155, 18.542], [-5.352, 2.488, 20.536], [-7.191, 4.023, 20.536], [-7.559, 1.567, 20.536], [-7.926, -0.888, 20.536], [-9.03, 5.558, 20.536], [-9.397, 3.102, 20.536], [-9.765, 0.646, 20.536], [-10.133, -1.809, 20.536], [-10.501, -4.265, 20.536], [-11.236, 4.637, 20.536], [-11.604, 2.181, 20.536], [-11.972, -0.274, 20.536], [-12.339, -2.73, 20.536], [-13.81, 1.26, 20.536], [-14.178, -1.195, 20.536], [-5.842, 3.818, 22.54], [-7.681, 5.353, 22.54], [-8.049, 2.897, 22.54], [-8.417, 0.442, 22.54], [-9.52, 6.888, 22.54], [-9.888, 4.432, 22.54], [-10.255, 1.976, 22.54], [-10.623, -0.479, 22.54], [-10.991, -2.935, 22.54], [-6.21, 1.363, 22.54], [-12.094, 3.511, 22.54], [-12.462, 1.056, 22.54], [-12.83, -1.4, 22.54], [-8.784, -2.014, 22.54], [-14.668, 0.135, 22.54]]}, "structure_relaxed_by_DFT": {"cell_angstrom": [[-5.516, 4.604, 0.0], [-5.516, -9.209, 0.0], [0.0, 0.0, 28.04]], "elements": ["F", "F", "F", "F", "F", "F", "Mg", "Mg", "Mg", "Mg", "Mg", "Mg", "F", "F", "F", "F", "F", "F", "F", "F", "F", "F", "F", "F", "Mg", "Mg", "Mg", "Mg", "Mg", "Mg", "F", "F", "F", "F", "F", "F", "F", "F", "F", "F", "F", "F", "Mg", "Mg", "Mg", "Mg", "Mg", "Mg", "F", "F", "F", "F", "F", "F", "F", "F", "F", "F", "F", "F", "Mg", "Mg", "Mg", "Mg", "Mg", "Mg", "F", "F", "F", "F", "F", "F", "Co", "Co", "Co", "Co", "Co", "Co", "Co", "Co", "Co", "Co", "Co", "Co", "Co", "Co", "Co", "Co", "Co", "Co", "Co", "Co", "Co", "Co", "Co", "Co", "Co", "Co", "Co", "Co", "Co", "Co", "Co", "Co", "Co", "Co", "Co", "Co", "Co", "Co", "Co", "Co", "Co", "Co", "Co", "Co", "Co", "Co", "Co", "Co", "Co", "Co", "Co", "Co", "Co", "Co", "Co", "Co", "Co", "Co", "Co", "Co"], "positions_angstrom": [[-4.519, -5.987, 5.502], [-4.519, 3.222, 5.502], [-4.519, -1.383, 5.502], [-7.276, -0.919, 5.5], [-7.276, -5.523, 5.5], [-1.76, -0.919, 5.5], [-6.055, -2.17, 6.284], [-6.055, -6.774, 6.284], [-6.055, 2.434, 6.284], [-8.812, -4.739, 6.286], [-3.295, -0.135, 6.286], [-3.295, -4.739, 6.286], [-7.694, -3.202, 6.948], [-2.177, 1.402, 6.948], [-2.177, -3.202, 6.948], [-10.452, -3.704, 6.948], [-4.936, 0.9, 6.948], [-4.936, -3.704, 6.948], [-6.182, -1.396, 8.078], [-6.182, -6.0, 8.078], [-6.182, 3.208, 8.078], [-3.423, -5.511, 8.079], [-8.939, -5.511, 8.079], [-3.423, -0.907, 8.079], [-7.782, -2.331, 8.786], [-7.782, -6.935, 8.786], [-2.265, -2.331, 8.786], [-10.54, -4.577, 8.784], [-5.024, 0.027, 8.784], [-5.024, -4.577, 8.784], [-9.373, -3.21, 9.56], [-3.857, 1.394, 9.56], [-3.857, -3.21, 9.56], [-6.615, -3.696, 9.56], [-1.098, 0.908, 9.56], [-6.615, 0.908, 9.56], [-7.827, -1.422, 10.575], [-7.829, -6.028, 10.573], [-2.313, -1.424, 10.578], [-5.07, -5.479, 10.576], [-5.074, 3.724, 10.573], [-5.069, -0.876, 10.578], [-9.445, -2.293, 11.321], [-3.929, 2.308, 11.327], [-3.928, -2.292, 11.334], [-6.691, -4.608, 11.326], [-1.17, -0.006, 11.327], [-6.686, -0.004, 11.329], [-5.559, -3.164, 12.047], [-5.562, -7.762, 12.034], [-5.56, 1.438, 12.056], [-8.326, -3.742, 12.037], [-2.797, 0.867, 12.051], [-2.804, -3.743, 12.05], [-3.98, -6.053, 13.146], [-3.985, 3.172, 13.131], [-3.994, -1.429, 13.159], [-6.74, -0.859, 13.146], [-6.747, -5.462, 13.138], [-1.23, -0.859, 13.146], [-5.652, -2.343, 13.841], [-5.638, -6.928, 13.822], [-5.636, 2.28, 13.847], [-8.41, -4.567, 13.834], [-2.874, 0.042, 13.846], [-2.876, -4.582, 13.843], [-7.268, -3.161, 14.495], [-1.709, 1.468, 14.523], [-7.262, 1.454, 14.508], [-10.067, -3.796, 14.492], [-4.435, 0.916, 14.539], [-4.486, -3.758, 14.508], [-5.34, 2.523, 16.918], [-7.184, 4.025, 16.845], [-7.516, 1.586, 16.681], [-7.938, -0.894, 16.871], [-9.072, 5.555, 16.798], [-9.383, 3.106, 16.842], [-9.778, 0.647, 16.677], [-10.128, -1.798, 16.852], [-10.464, -4.27, 16.631], [-11.244, 4.609, 16.828], [-11.603, 2.201, 16.888], [-11.981, -0.283, 16.845], [-12.355, -2.725, 16.685], [-13.777, 1.284, 16.83], [-14.178, -1.199, 16.865], [-5.784, 3.838, 18.792], [-7.636, 5.361, 18.734], [-7.986, 2.882, 18.765], [-8.374, 0.465, 18.717], [-9.463, 6.872, 18.807], [-9.834, 4.426, 18.771], [-10.204, 1.954, 18.758], [-10.554, -0.472, 18.757], [-10.957, -2.962, 18.705], [-6.178, 1.348, 18.769], [-12.044, 3.509, 18.81], [-12.42, 1.038, 18.793], [-12.764, -1.419, 18.781], [-8.738, -2.031, 18.804], [-14.632, 0.131, 18.748], [-5.37, 2.489, 20.847], [-7.209, 4.024, 20.847], [-7.577, 1.568, 20.847], [-7.944, -0.888, 20.847], [-9.048, 5.558, 20.847], [-9.415, 3.103, 20.847], [-9.783, 0.647, 20.847], [-10.151, -1.808, 20.847], [-10.519, -4.264, 20.847], [-11.254, 4.638, 20.847], [-11.622, 2.182, 20.847], [-11.99, -0.274, 20.847], [-12.357, -2.729, 20.847], [-13.828, 1.261, 20.847], [-14.196, -1.194, 20.847], [-5.86, 3.819, 22.851], [-7.699, 5.354, 22.851], [-8.067, 2.898, 22.851], [-8.435, 0.443, 22.851], [-9.538, 6.889, 22.851], [-9.906, 4.433, 22.851], [-10.273, 1.977, 22.851], [-10.641, -0.478, 22.851], [-11.009, -2.934, 22.851], [-6.228, 1.364, 22.851], [-12.112, 3.512, 22.851], [-12.48, 1.056, 22.851], [-12.848, -1.399, 22.851], [-8.802, -2.013, 22.851], [-14.686, 0.136, 22.851]]}, "run_times": ["search of a film's placings with PET-MAD (132 atoms): 113 s on 16 vCPUs (AMD EPYC).", "r²SCAN+rVV10 relaxation of a slab (132 atoms): 577 s on 60 vCPUs (Intel Xeon).", "r²SCAN+rVV10 relaxation of a slab, 4 runs (60 to 72 atoms): 40 to 773 s each on 16 vCPUs (AMD EPYC).", "r²SCAN+rVV10 levels of a slab (132 atoms): 142 s on 60 vCPUs (Intel Xeon)."]}